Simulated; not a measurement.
{"material": "amorphous Si₄₃N₂₇H₂₁C₉ at 2.401 g/cm³", "family": "covalent amorphous films", "design": {"base": "Si", "second": "C", "second_percent": 9, "third": "H", "third_percent": 21, "fourth": "N", "fourth_percent": 27, "packing": 93}, "nominal_atomic_percent": {"C": 9.0, "H": 21.0, "N": 27.0, "Si": 43.0}, "method": "One cell of this glass, which learned potentials quenched from the melt and DFT then relaxed. One cell's values scatter about the glass's. Springs hindered gas molecules from forming while it was hot, and where there is Si they also hinder any O from bonding to C or H. The density is an input. So fast a quench leaves far more dangling bonds than a real film has, and the composition may really crystallise or unmix. VASP then calculated the cells in r²SCAN+rVV10 at one k-point, without spin. A learned potential proposes how the ions follow a strain or a field, and directions in which it slides are pinned. That can leave one cell's modulus a fifth too high. The moduli are Voigt's averages, an upper bound. Neighbours are counted within 0.4 Å of the sum of their covalent radii but not across four-membered rings, and their means are over the atoms other than hydrogen. The mean bond length averages each kind of bond's median, and leaves out bonds to hydrogen. The formation energy is from the elements' crystals and molecules, with no correction. The electrons' responses are plain r²SCAN's. The spectrum is of independent electrons on a finer mesh, with the empty bands raised by HSE06's shift. The index is at 633 nm, from ε∞ in a finite field, with that spectrum's dispersion.", "check_against_measurements": {"summary": "Against measurements on deposited films, at their measured densities, this method's mean error, and its root-mean-square error in a change, were: Young's modulus 15% high and 31% (9 cases, and 4 with no value); index 31% high and 76% (10 cases, and 7 with no value); dielectric constant κ 4% low and 23% (13 cases, and 1 with no value). Over amorphous materials of all sorts, they were 1% high and 2% for 50 bond lengths, and 1% high and 13% for 53 coordination numbers. The index did no better than predicting no change. No formation energy or thermal conductivity was compared.", "properties": {"Young's modulus": {"bar": "missed, with an error in a change of 31%, against a bar of 22% and 143% for predicting no change", "least_change_taken_as_resolved": "37%"}, "dielectric constant κ": {"bar": "missed, with an error in a change of 23%, against a bar of 15% and 40% for predicting no change", "least_change_taken_as_resolved": "27%"}, "mean bond length": {"bar": "missed, with an error in a change of 2.7% among films, against a bar of 2% and 22% for predicting no change", "least_change_taken_as_resolved": "4%"}, "mean coordination number": {"bar": "missed, with an error in a change of 13% (15% among films), against a bar of 10% and 69% for predicting no change", "least_change_taken_as_resolved": "17%"}}, "failed": {"refractive index": "an error in a change of 76%, against a bar of 3.5% and 18% for predicting no change"}}, "atoms_in_the_cell": {"C": 10, "H": 25, "N": 31, "Si": 50}, "density_g_per_cm3": 2.401, "youngs_modulus_gpa": 141.528, "mean_coordination": 3.593, "mean_bond_length_angstrom": 1.898, "formation_energy_ev_per_atom": -0.417, "pressure_gpa": 2.034, "static_dielectric_constant": 8.374, "refractive_index": 2.524, "bulk_modulus_gpa": 97.286, "shear_modulus_gpa": 56.272, "electronic_dielectric_constant": 5.595, "hse06_gap_between_levels_at_gamma_ev": 1.637, "failures": [], "structure_from_the_learned_potential": {"cubic_cell_side_angstrom": 11.112, "positions_angstrom": {"C": [[6.269, 5.526, 5.655], [3.407, 10.551, 7.092], [2.402, 0.027, 8.064], [3.643, 6.436, 9.193], [3.922, 4.817, 6.117], [10.572, 2.298, 0.052], [4.96, 4.801, 5.276], [8.969, 9.732, 9.729], [6.55, 10.763, 0.108], [3.077, 2.944, 3.351]], "H": [[1.639, 6.148, 6.185], [0.71, 6.702, 0.269], [3.589, 9.497, 7.321], [9.784, 1.87, 0.672], [10.729, 1.665, 10.294], [1.346, 3.68, 8.642], [2.534, 3.616, 2.688], [10.39, 5.398, 8.173], [9.586, 2.812, 4.434], [4.487, 4.203, 8.84], [7.986, 1.952, 5.29], [2.991, 4.301, 5.91], [6.662, 3.28, 1.099], [2.5, 2.862, 4.276], [3.944, 5.349, 7.059], [8.431, 6.459, 10.709], [6.896, 7.639, 4.588], [10.956, 7.176, 9.491], [0.069, 4.652, 9.973], [9.824, 7.14, 7.241], [3.917, 3.532, 0.393], [8.183, 2.313, 2.902], [7.306, 0.524, 2.895], [0.393, 2.313, 0.616], [10.006, 9.649, 10.093]], "N": [[5.859, 2.465, 4.027], [5.817, 10.882, 8.72], [0.016, 9.205, 7.84], [8.741, 10.466, 6.816], [3.083, 1.528, 10.122], [6.469, 11.075, 3.1], [3.866, 0.439, 4.125], [1.451, 2.834, 8.09], [8.092, 1.312, 9.053], [8.68, 8.453, 9.042], [1.735, 0.536, 2.003], [4.081, 7.145, 0.624], [6.732, 8.477, 6.904], [4.37, 1.975, 7.624], [9.691, 3.057, 7.501], [4.967, 4.815, 2.313], [8.553, 4.058, 9.894], [4.453, 1.19, 1.433], [6.853, 3.491, 7.84], [4.54, 9.534, 1.892], [6.037, 5.399, 10.741], [1.163, 10.577, 10.299], [7.166, 6.188, 8.447], [1.863, 8.9, 1.17], [0.431, 1.772, 5.763], [3.831, 9.743, 10.438], [5.711, 2.285, 10.089], [10.665, 0.669, 8.244], [6.044, 0.167, 5.95], [5.933, 8.135, 9.71], [2.6, 6.338, 8.7]], "Si": [[10.603, 7.946, 4.9], [4.177, 6.358, 2.228], [10.24, 8.425, 2.669], [6.626, 0.878, 9.829], [0.214, 4.709, 3.396], [5.051, 6.761, 10.37], [0.681, 0.088, 5.202], [7.252, 9.956, 6.071], [3.749, 8.306, 5.124], [1.736, 7.178, 5.124], [7.604, 5.494, 9.971], [11.045, 2.59, 4.289], [8.06, 8.207, 2.019], [6.964, 9.322, 3.771], [3.496, 8.795, 0.745], [2.772, 10.964, 9.881], [5.942, 7.399, 5.755], [10.331, 9.752, 6.332], [6.278, 4.695, 1.211], [9.928, 5.702, 5.001], [1.02, 10.402, 0.897], [4.3, 2.176, 0.003], [7.16, 7.89, 8.476], [4.731, 3.751, 3.714], [7.88, 5.905, 2.223], [10.09, 4.033, 10.772], [1.994, 6.166, 3.072], [0.276, 0.724, 3.011], [0.902, 7.479, 1.525], [5.515, 0.829, 4.414], [9.058, 0.039, 8.42], [8.176, 9.914, 0.347], [2.787, 1.81, 8.396], [0.008, 2.119, 7.406], [9.634, 4.765, 7.072], [5.48, 10.934, 1.579], [5.479, 9.758, 9.97], [4.984, 0.359, 7.315], [9.987, 10.55, 1.763], [7.725, 5.185, 4.399], [3.199, 1.211, 2.669], [2.973, 10.507, 5.256], [7.27, 5.039, 7.168], [9.93, 5.117, 1.663], [7.586, 2.84, 4.172], [8.336, 2.935, 8.577], [5.35, 3.066, 8.55], [10.205, 7.877, 8.443], [0.725, 10.575, 8.607], [4.913, 8.404, 3.166]]}}, "structure_relaxed_by_dft": {"cubic_cell_side_angstrom": 11.112, "positions_angstrom": {"C": [[6.297, 5.544, 5.604], [3.413, 10.531, 7.116], [2.393, 0.008, 8.083], [3.637, 6.488, 9.172], [3.94, 4.854, 6.109], [10.501, 2.278, 0.083], [4.983, 4.8, 5.269], [8.958, 9.732, 9.749], [6.543, 10.774, 0.124], [3.076, 2.95, 3.369]], "H": [[1.596, 6.107, 6.146], [0.908, 6.845, 0.089], [3.603, 9.478, 7.366], [9.717, 1.889, 0.741], [10.629, 1.612, 10.343], [1.33, 3.666, 8.651], [2.538, 3.624, 2.699], [10.462, 5.366, 8.143], [9.59, 2.9, 4.521], [4.45, 4.218, 8.821], [8.01, 1.944, 5.293], [3.012, 4.326, 5.91], [6.628, 3.231, 1.09], [2.498, 2.878, 4.301], [3.951, 5.424, 7.031], [8.428, 6.486, 10.701], [7.042, 7.659, 4.589], [10.88, 7.17, 9.559], [0.049, 4.555, 9.89], [9.799, 7.097, 7.27], [3.882, 3.547, 0.414], [8.216, 2.267, 2.907], [7.307, 0.497, 2.907], [0.333, 2.292, 0.64], [10.002, 9.649, 10.102]], "N": [[5.874, 2.453, 4.023], [5.837, 10.877, 8.731], [11.102, 9.181, 7.854], [8.756, 10.464, 6.821], [3.078, 1.526, 10.124], [6.468, 11.05, 3.12], [3.867, 0.433, 4.146], [1.444, 2.825, 8.087], [8.083, 1.323, 9.059], [8.648, 8.475, 9.031], [1.722, 0.561, 2.023], [4.075, 7.148, 0.634], [6.729, 8.484, 6.882], [4.368, 1.959, 7.629], [9.692, 3.057, 7.503], [4.982, 4.809, 2.31], [8.547, 4.078, 9.883], [4.439, 1.182, 1.441], [6.845, 3.504, 7.823], [4.565, 9.51, 1.906], [6.025, 5.409, 10.733], [1.148, 10.562, 10.322], [7.169, 6.198, 8.424], [1.871, 8.919, 1.239], [0.415, 1.725, 5.776], [3.834, 9.752, 10.462], [5.687, 2.297, 10.086], [10.659, 0.664, 8.272], [6.048, 0.161, 5.957], [5.921, 8.138, 9.715], [2.609, 6.48, 8.626]], "Si": [[10.593, 7.937, 4.869], [4.161, 6.338, 2.232], [10.252, 8.44, 2.628], [6.619, 0.893, 9.847], [0.212, 4.671, 3.371], [5.033, 6.769, 10.379], [0.689, 0.053, 5.206], [7.267, 9.972, 6.069], [3.737, 8.28, 5.099], [1.721, 7.147, 5.089], [7.598, 5.512, 9.966], [11.039, 2.606, 4.325], [8.073, 8.171, 2.003], [6.992, 9.289, 3.778], [3.486, 8.804, 0.768], [2.764, 10.957, 9.897], [5.96, 7.433, 5.703], [10.335, 9.733, 6.341], [6.293, 4.667, 1.195], [9.948, 5.692, 4.968], [1.018, 10.399, 0.935], [4.28, 2.187, 0.017], [7.136, 7.902, 8.469], [4.741, 3.742, 3.715], [7.95, 5.852, 2.15], [10.081, 4.029, 10.781], [1.955, 6.145, 3.025], [0.262, 0.749, 3.026], [0.843, 7.426, 1.455], [5.518, 0.82, 4.423], [9.053, 0.048, 8.432], [8.169, 9.921, 0.374], [2.78, 1.798, 8.395], [0.003, 2.098, 7.418], [9.665, 4.763, 7.053], [5.472, 10.93, 1.6], [5.485, 9.765, 9.993], [4.985, 0.343, 7.33], [9.962, 10.577, 1.804], [7.757, 5.173, 4.34], [3.196, 1.218, 2.692], [2.992, 10.473, 5.276], [7.287, 5.046, 7.146], [10.093, 5.338, 1.556], [7.604, 2.816, 4.16], [8.328, 2.948, 8.576], [5.336, 3.081, 8.538], [10.173, 7.862, 8.468], [0.715, 10.556, 8.618], [4.93, 8.376, 3.183]]}}, "run_times": ["melt and quenches on learned NEPs in LAMMPS, and an anneal on PET-MAD-S 1.6, 6 runs (116 to 118 atoms): 4,408 to 4,703 s each on 4 vCPUs (AMD EPYC).", "r²SCAN+rVV10 relaxation in VASP, 6 runs (116 to 118 atoms): 331 to 1,464 s each on 16 vCPUs (AMD EPYC, Intel Xeon).", "r²SCAN response to a field in VASP, 3 runs (116 to 117 atoms): 1,070 to 1,797 s each on 16 vCPUs (AMD EPYC, Intel Xeon).", "r²SCAN response to a field in VASP (again, by damped steps, as the Born charges had missed their sum rule) (116 atoms): 3,234 s on 16 vCPUs (Intel Xeon).", "r²SCAN+rVV10 force constants in VASP, 3 runs (116 to 117 atoms): 461 to 767 s each on 16 vCPUs (AMD EPYC).", "r²SCAN+rVV10 elastic constants in VASP, 6 runs (116 to 118 atoms): 694 to 1,397 s each on 16 vCPUs (AMD EPYC, Intel Xeon).", "HSE06 levels in VASP, 4 runs (116 to 118 atoms): 121 to 399 s each on 16 vCPUs (AMD EPYC).", "r²SCAN optical spectrum in VASP, 4 runs (116 to 118 atoms): 350 to 727 s each on 16 vCPUs (AMD EPYC, Intel Xeon).", "r²SCAN response to a field in VASP, with no result: 65 s on 16 vCPUs (Intel Xeon)."]}